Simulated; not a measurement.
{"formula": "BaYS2F", "space_group": "P4/mmm", "property": "electronic permittivity and Born charges", "method": {"name": "HSE06 perturbation theory, with the ions held, on the structure from r²SCAN+rVV10", "program": "dft", "known_error": "In our tests of HSE06 on 19 crystals without moments, the electronic permittivity was typically 2% from the measured one, and at worst 35% too low."}, "notes": ["The indices and the reflectance, at normal incidence, hold well below the gap and above the vibrations, and the polarisability is by Clausius and Mossotti's relation. A single permittivity is a mean over directions, and the single index and the reflectance follow from the mean electronic permittivity. The principal indices are listed lowest first, and the birefringence is their spread.", "Tensors have x along a and y in the plane of a and b, and a Born tensor is that of the atom at its site's listed position, with a row for each direction of the field.", "The structure's stability wasn't tested in HSE06.", "The remaining notes are on the crystal's structure and ground state.", "The gap in r²SCAN+rVV10 is typically 20 to 30% too narrow, by our tests."], "values": {"electronic_permittivity": 4.39, "refractive_index": 2.09, "principal_refractive_indices": [1.937, 2.169, 2.169], "birefringence": 0.231, "reflectance_below_the_gap": 0.125, "electronic_polarisability_Å3_per_formula_unit": 15.5, "electronic_permittivity_tensor": [[4.7, 0, 0], [0, 4.7, 0], [0, 0, 3.75]], "born_charges_e": [{"site": "Ba", "mean": 2.72, "tensor": [[2.6, 0, 0], [0, 2.6, 0], [0, 0, 2.96]]}, {"site": "Y", "mean": 4.0, "tensor": [[4.43, 0, 0], [0, 4.43, 0], [0, 0, 3.13]]}, {"site": "S", "mean": -2.56, "tensor": [[-3.52, 0, 0], [0, -2.45, 0], [0, 0, -1.71]]}, {"site": "F", "mean": -1.6, "tensor": [[-1.06, 0, 0], [0, -1.06, 0], [0, 0, -2.68]]}]}, "structure": {"cell": {"a": 5.328, "c": 4.324}, "sites": [["Ba", "1a", 0, 0, 0], ["Y", "1d", 0.5, 0.5, 0.5], ["S", "2e", 0, 0.5, 0.5], ["F", "1c", 0.5, 0.5, 0]], "relaxed_in": "r²SCAN+rVV10", "starting_structure": "a calculated one from the Alexandria database"}, "ground_state": {"method": "r²SCAN+rVV10", "program": "dft", "energy_above_hull_meV_per_atom": 48, "magnetic_order": "none"}, "run_times": {"this_property": ["HSE06 single point (5 atoms, 36 k-points): 4 s on 16 vCPUs (AMD EPYC).", "HSE06 DFPT permittivity and Born charges with their ground state (5 atoms, 36 k-points, further k-points of its own for the field's response): 17 s on 16 vCPUs (AMD EPYC).", "Together these used 5.6 vCPU-minutes."]}}